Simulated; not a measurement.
{"formula": "Fr4TlCl5", "space_group": "I4", "property": "band gap", "method": {"name": "HSE06, without phonons or spin–orbit coupling, but for the values that name the coupling", "program": "dft", "known_error": "In our tests on ten halides of Tl or Pb, HSE06 without spin–orbit coupling missed the measured gap by 0.3 eV on average, either way."}, "notes": ["HSE06's band edges were sought on its k-mesh, at points where the ground state's bands lie at or near their edges, and where its own levels pointed to a narrower gap. So a place that symmetry doesn't fix is usually taken from those bands, and is only rough.", "The change that spin–orbit coupling makes to the gap is from HSE06 made self-consistent with it.", "In our tests on five halides of Tl or Pb, HSE06's gap with the coupling was 0.4 to 1.0 eV narrower than the measured one.", "Coordinates of k are in the reciprocal axes of the conventional cell.", "The remaining notes are on the crystal's structure and ground state.", "Nearly all the compounds of Fr from which the hull is built are copies of like elements' compounds, so a missing competing phase is likelier than usual."], "values": {"band_gap_eV": 5.12, "gap_type": "indirect", "valence_top_at": "zone-boundary point k = (0.5, 0.5, 0.5)", "conduction_bottom_at": "near k = (0.03, 0, 0.48)", "least_direct_gap_eV": 5.15, "least_direct_gap_at": "near k = (0.03, 0, 0.48)", "band_gap_with_spin_orbit_eV": 4.81, "gap_type_with_spin_orbit": "indirect, but nearly direct", "least_direct_gap_with_spin_orbit_eV": 4.84}, "structure": {"cell": {"a": 10.878, "c": 7.009}, "sites": [["Fr", "8c", 0.0939, 0.2977, 0], ["Tl", "2a", 0, 0, 0.5156], ["Cl", "2a", 0, 0, 0.0986], ["Cl", "8c", 0.0943, 0.2823, 0.5003]], "relaxed_in": "r²SCAN+rVV10", "starting_structure": "a guess, made by putting other elements into another crystal's structure, with its cell estimated from like compounds, by learned potentials and a fit to DFT's volumes"}, "ground_state": {"method": "r²SCAN+rVV10", "program": "dft", "energy_above_hull_meV_per_atom": 53, "band_gap_eV": 4.5, "band_gap_with_spin_orbit_eV": 4.18, "magnetic_order": "none"}, "run_times": {"this_property": ["HSE06 single point with band energies, 2 runs (10 atoms, 3×3×3 k-mesh): 25 s (bands at 7 k-points) and 26 s (bands at 4 k-points) on 32 vCPUs (Intel Xeon).", "HSE06+SOC single point with band energies (10 atoms, 3×3×3 k-mesh, bands at 4 k-points): 2.7 h on 16 vCPUs (Intel Xeon).", "Together these used 44 vCPU-hours."]}}